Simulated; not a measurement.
{"formula": "Ni(NO3)2·2H2O", "space_group": "P2_1/c", "property": "Bader charges", "method": {"name": "r²SCAN+U+rVV10 (U = 2.4 eV on Ni), with Bader's analysis of the density", "program": "our DFT code", "known_error": "In our tests on over 100 crystals, our DFT code's and VASP's mean charges of an element differed by 0.01 e in the median, and by about 0.3 e at most, in perchlorates, where our DFT code's match a calculation with all the electrons."}, "notes": ["Sites are numbered by element in the order of the structure's list, and are given only where an element's atoms differ by 0.05 e or more.", "A Bader charge is not an oxidation state: in a salt it's usually smaller, and in an alloy it also counts how the atoms share the space.", "Our own script averages the atoms' charges, and gives any maximum of the density on a bond between two like atoms of a non-metal or metalloid to those atoms.", "The remaining notes are on the crystal's structure and ground state.", "In our tests on oxides of divalent Mn or Ni, the gap in r²SCAN with a U was mostly too narrow, by up to 1.8 eV.", "r²SCAN+U+rVV10 can choose the wrong magnetic order, or give one to a crystal that really has none."], "caution": "The crystal's structure or ground state is in some doubt; see the notes after the results.", "values": {"mean_charges_e": {"Ni": 1.42, "N": 0.91, "H": 0.63, "O": -0.72}, "charges_of_unlike_sites_e": {"O1": -0.59, "O2": -1.2, "O3": -0.61, "O4": -0.48}, "mean_basin_volumes_Å3": {"Ni": 8.8, "N": 5.5, "H": 1.9, "O": 13.5}}, "structure": {"cell": {"a": 5.606, "b": 5.816, "c": 8.325, "beta": 90.64}, "sites": [["Ni", "2a", 0, 0, 0], ["N", "4e", 0.2499, 0.1533, 0.2984], ["H", "4e", 0.2178, 0.6678, 0.1127], ["H", "4e", 0.4114, 0.7154, 0.512], ["O", "4e", 0.0468, 0.1182, 0.235], ["O", "4e", 0.2429, 0.7571, 0.51], ["O", "4e", 0.2593, 0.2284, 0.9272], ["O", "4e", 0.4323, 0.0774, 0.2406]], "relaxed_in": "r²SCAN+U+rVV10 (U = 2.4 eV on Ni)", "starting_structure": "a calculated one from the Materials Project"}, "ground_state": {"method": "r²SCAN+U+rVV10", "program": "our DFT code", "energy_above_hull_meV_per_atom": 0, "magnetic_order": "ferromagnetic", "kind_of_order_is_decided_in_this_method": false}, "notes_on_the_results": {"notes": ["The remaining notes are on the crystal's structure and ground state.", "The magnetic order is undecided, since the lowest states are too close to rank with confidence.", "The gap depends on the order: in r²SCAN+U+rVV10 and on the same k-points, another state, with opposed spins and no net moment, has a gap that is 0.10 eV wider."]}, "run_times": {"this_property": ["Our DFT code, r²SCAN+U+rVV10 single point with Bader charges (30 atoms, 160 k-points, spin-polarised): 51 s on 16 vCPUs (AMD EPYC)."]}}